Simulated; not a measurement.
{"formula": "LaRh", "space_group": "P6_3/mmc", "property": "Bader charges", "method": {"name": "r²SCAN, with Bader's analysis of the density", "program": "our DFT code", "known_error": "In our tests on over 100 crystals, our DFT code's and VASP's mean charges of an element differed by 0.01 e in the median, and by about 0.3 e at most, in perchlorates, where our DFT code's match a calculation with all the electrons."}, "notes": ["A Bader charge is not an oxidation state: in a salt it's usually smaller, and in an alloy it also counts how the atoms share the space.", "Our own script averages the atoms' charges, and gives any maximum of the density on a bond between two like atoms of a non-metal or metalloid to those atoms.", "Electrons between the atoms, as in an electride, count as an atom's unless the density has a maximum there."], "values": {"mean_charges_e": {"La": 1.31, "Rh": -1.31}, "mean_basin_volumes_Å3": {"La": 23.0, "Rh": 26.5}}, "structure": {"cell": {"a": 4.406, "c": 5.893}, "sites": [["La", "2c", "1/3", "2/3", 0.25], ["Rh", "2a", 0, 0, 0]], "relaxed_in": "r²SCAN", "starting_structure": "a calculated one from the Alexandria database"}, "ground_state": {"method": "r²SCAN", "program": "our DFT code", "energy_above_hull_meV_per_atom": 0, "magnetic_order": "none"}, "run_times": {"this_property": ["Our DFT code, r²SCAN single point with Bader charges (4 atoms, 2,475 k-points): 16 s on 4 vCPUs (AMD EPYC)."]}}